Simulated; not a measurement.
{"formula": "CsLaSn2Br8", "space_group": "P-1", "property": "relaxed structure and formation energy", "method": {"name": "r²SCAN+rVV10", "program": "dft"}, "notes": ["The values with spin–orbit coupling rest on a further run, with no atom moved. All the others leave it out.", "The hull is built from a list of measured and predicted phases of these elements, in the same method. Most of those were relaxed by a learned potential and then loosely by DFT, which in a few left the potential's cell as it was.", "A label such as Br1 counts that element's sites, in the structure's order.", "Our list of phases has no other structure of this formula, so none was compared.", "The gap of a halide in r²SCAN+rVV10 is typically 25 to 35% too narrow, by our tests."], "caution": "Some of these results are doubtful; see the notes after them.", "structure": {"cell": {"a": 6.657, "b": 6.994, "c": 9.921, "alpha": 80.26, "beta": 82.95, "gamma": 89.51}, "sites": [["Cs", "1a", 0, 0, 0], ["La", "1b", 0, 0, 0.5], ["Sn", "2i", 0.5082, 0.521, 0.2422], ["Br", "2i", 0.2548, 0.3593, 0.4785], ["Br", "2i", 0.272, 0.8771, 0.2793], ["Br", "2i", 0.2616, 0.8405, 0.7076], ["Br", "2i", 0.2344, 0.4368, 0.0847]], "relaxed_in": "r²SCAN+rVV10", "before_relaxation": {"source": "a calculated one from the Alexandria database", "space_group": "P-1", "cell": {"a": 6.952, "b": 7.437, "c": 9.953, "alpha": 83.67, "beta": 85.33, "gamma": 87.05}, "sites": [["Cs", "1a", 0, 0, 0], ["La", "1b", 0, 0, 0.5], ["Sn", "2i", 0.4823, 0.485, 0.2482], ["Br", "2i", 0.2391, 0.3305, 0.4684], ["Br", "2i", 0.2503, 0.8374, 0.2895], ["Br", "2i", 0.2602, 0.8504, 0.7085], ["Br", "2i", 0.2621, 0.3939, 0.0572]]}}, "values": {"formation_energy_eV_per_atom": -1.455, "energy_above_hull_meV_per_atom": 99, "cohesive_energy_eV_per_atom": 3.44, "band_gap_eV": 3.12, "gap_is_direct": false, "least_direct_gap_eV": 3.29, "density_g_per_cm3": 4.22, "volume_Å3_per_atom": 37.65, "magnetic_order": "none", "formation_energy_with_spin_orbit_eV_per_atom": -1.448, "band_gap_with_spin_orbit_eV": 3.06, "least_direct_gap_with_spin_orbit_eV": 3.22, "dimensions_of_bonding": 3, "is_polar": false, "nearest_neighbours_Å": {"Sn–Br": 2.67, "La–Br": 2.91, "Cs–Br": 3.48}, "neighbours": {"Cs": "8 Br (6 at 3.48 to 3.71 and 2 at 4.21 Å)", "La": "6 Br (2 at 2.91, 2 at 2.93 and 2 at 3.01 Å) [LaBr₆ octahedron, angles 83 to 97°]", "Sn": "5 Br (4 at 2.67 to 2.98 and 1 at 3.44 Å) [1 more Br at 3.57 Å]", "Br1": "1 Sn at 2.79 Å and 1 La at 3.01 Å", "Br2 and Br3": "1 La at 2.91 to 2.93 Å, 1 Sn at 2.95 to 2.98 Å and 1 Cs at 3.48 to 3.54 Å", "Br4": "2 Sn at 2.67 and 3.44 Å and 2 Cs at 3.71 and 4.21 Å"}, "lowest_mixture_of_other_formulas": [{"formula": "CsSn2Br5", "space_group": "I4/mcm", "share_of_atoms": 0.667, "formation_energy_eV_per_atom": -1.18, "structure_is_from": "the Materials Project"}, {"formula": "LaBr3", "space_group": "P6_3/m", "share_of_atoms": 0.333, "formation_energy_eV_per_atom": -2.301, "structure_is_from": "the Materials Project"}], "energy_above_that_mixture_meV_per_atom": 99}, "notes_on_the_results": {"notes": ["DFT reaches this structure both by itself and after a learned potential has taken the relaxation's first steps. No distortion of lower symmetry was looked for, except any that an order of spins or orbitals brings, so the crystal may be unstable against one.", "The crystal's relaxation moved far from the starting structure.", "Through its 6 Br, La shares corners with 6 Sn. Through its 5 Br, Sn shares an edge with 1 Sn, and corners with 3 La. That count leaves out Cs.", "The formation energy is relative to bcc Cs, double hcp La, grey Sn and solid Br₂.", "No moments survive from a start with parallel spins.", "The band gap is indirect, from the zone-boundary point k = (0, 0.5, 0.5) to the zone-boundary point k = (0, 0.5, 0). The least direct gap lies at a point near k = (0.07, −0.47, 0.22). Here k is in the reciprocal axes of the conventional cell."], "on_the_method": {"known_error": "On compounds with a large volume per atom in our tests, it missed measured formation enthalpies by 0.06 eV per atom and volumes by 1.7% on average. Its competing phases and elements may have used any of our builds. Put on one zero, their energies agreed within 0.13 meV per atom in nine of ten, but about one magnetic run in fifty ended in another state."}}, "run_times": {"relaxation_and_ground_state": ["The learned potential PET-MAD, first guess at the structure, which DFT may not use (12 atoms): 14 s on 4 vCPUs (AMD EPYC).", "r²SCAN+rVV10 single point, 2 runs (12 atoms, spin-polarised): 10 s (24 k-points) and 11 s (18 k-points) on 16 vCPUs (Intel Xeon).", "r²SCAN+rVV10 single point (12 atoms, 18 k-points): 12 s on 4 vCPUs (Intel Xeon).", "r²SCAN+rVV10 relaxation, 5 runs (12 atoms): from 6 s (24 k-points, 2 steps) to 34 s (24 k-points, 12 steps) on 16 vCPUs (Intel Xeon), summing to 79 s.", "r²SCAN+rVV10 single point with band energies, 3 runs (12 atoms, 24 k-points): from 10 s (bands at 45 k-points) to 25 s (bands at 112 k-points) on 16 vCPUs (Intel Xeon), summing to 52 s.", "r²SCAN+rVV10+SOC single point with band energies (12 atoms, 18 k-points, bands at 15 k-points): 24 s on 16 vCPUs (Intel Xeon).", "Together these used 49 vCPU-minutes."]}}